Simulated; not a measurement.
{"formula": "TmTe2", "space_group": "P4/nmm", "property": "Bader charges", "method": {"name": "r²SCAN+rVV10, with Bader's analysis of the density", "program": "our DFT code", "known_error": "In our tests on ten compounds of lanthanides with 4f in the core, our DFT code's charge on the lanthanide was 0.03 to 0.08 e higher than VASP's, and no other element's differed by more."}, "notes": ["Sites are numbered by element in the order of the structure's list, and are given only where an element's atoms differ by 0.05 e or more.", "A Bader charge is not an oxidation state: in a salt it's usually smaller, and in an alloy it also counts how the atoms share the space.", "Our own script averages the atoms' charges, and gives any maximum of the density on a bond between two like atoms of a non-metal or metalloid to those atoms.", "Electrons between the atoms, as in an electride, count as an atom's unless the density has a maximum there.", "The values leave out spin–orbit coupling.", "The remaining notes are on the crystal's structure and ground state.", "Tm is calculated as trivalent, with its 4f electrons held in the core, so their moment and levels are left out. Its PAW file is pslibrary's, regenerated with an added f projector that was set by agreement with VASP.", "The ground state's values with spin–orbit coupling are our DFT code's without it, plus the changes that VASP finds in r²SCAN, since our DFT code can't add it with our PAW files that hold 4f electrons in the core."], "structure": {"origin_choice": 2, "cell": {"a": 4.392, "c": 8.703}, "sites": [["Tm", "2c", 0.25, 0.25, 0.2707], ["Te", "2a", 0.75, 0.25, 0], ["Te", "2c", 0.25, 0.25, 0.6281]], "relaxed_in": "r²SCAN+rVV10", "starting_structure": "a calculated one from the Materials Project"}, "values": {"mean_charges_e": {"Tm": 1.77, "Te": -0.89}, "charges_of_unlike_sites_e": {"Te1": -0.6, "Te2": -1.17}, "mean_basin_volumes_Å3": {"Tm": 16.4, "Te": 33.7}}, "ground_state": {"method": "r²SCAN+rVV10", "program": "our DFT code", "energy_above_hull_meV_per_atom": 74, "magnetic_order_without_4f_moments": "none"}, "run_times": {"this_property": ["Our DFT code, r²SCAN+rVV10 single point with Bader charges (6 atoms, 512 k-points): 16 s on 4 vCPUs (AMD EPYC)."]}}